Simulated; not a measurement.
{"step": "NO* → N* + O*", "face": "TaSi₂(10-12)", "about": "Part of a network of reactions for the thermal atomic layer deposition of TaSi2 on itself. The slab was cut from the crystal at rev-vdW-DF2's lattice (a = 4.800, c = 6.586 Å), and is 7.6 Å thick, with its lowest 52% of atoms held and Si outermost. In rev-vdW-DF2 it had the lowest surface energy of 24 endings of 6 low-index faces that aren't polar, each in its smallest cell, at chemical potentials midway between those of the film's equilibria with its two neighbouring solids. In rev-vdW-DF2's tests of this slab with Cl, CO and an adatom, a finer k-mesh than the energies' moved an energy of adsorption by up to 0.009 eV (0.6%), a wider cell (where the site was the same) by 0.01 eV (0.7%), and more held layers by 0.06 eV (3.8%), where the percentages are of those energies' mean size.", "method": "Plane-wave PAW DFT in our DFT code. rev-vdW-DF2 made the structures and vibrations, from starts that learned potentials proposed, and r²SCAN+rVV10, optB88-vdW and RPBE are single points on those structures. optB88-vdW is close kin to rev-vdW-DF2, so their agreement shows little, and RPBE has no dispersion, so it binds large fragments too weakly. A star marks what is adsorbed. Each fragment is alone in its cell on a clean face, where a film that grows is crowded and rough. Energies are electronic, with no zero-point energy unless they say so. The slab is Ta27Si60, with its lowest 45 atoms held, in a cell of 1.53 nm² by 22.5 Å, with a dipole correction. Its k-mesh is 2×2 shifted for structures and 3×3 shifted for energies, which are extrapolated from a Gaussian smearing of 0.2 eV. Each energy had a search for lower electronic states. rev-vdW-DF2's also tested for a magnet, and the other methods have spin only where it found one. Wavenumbers are with the slab held still, so by the reduced mass the stretch of a bond to one of its atoms is too low, by up to about half where that atom is much the lighter. Reactants and products are each at their lowest found, and apart, from runs that aren't among those timed here. Atoms count as bonded within 1.22 times the sum of their covalent radii plus 0.1 Å, and hollows of different stacking aren't told apart.", "search": "The learned potential PET-MAD began 18 scans and 40 guesses with the bonds half made, and refined the lowest, which it also tried at 24 other places. Another learned potential climbed from 32 copies of the lowest tops. DFT tried 3 of the lowest paths, and a lower one may exist. Moves between sites and conformers are taken to be faster than the step. One calculator jumped between all these structures, which is the likely cause of any warning on its trajectory's energy.", "known_errors": ["Against 15 barriers of small molecules on Ru, Rh, Ir and NiAl, derived from measurements (three are those of functionals that match molecular beams, one of them RPBE), the mean absolute error was 0.41 eV (46% of the mean size) in rev-vdW-DF2, 0.50 (55%) in r²SCAN+rVV10, 0.35 (39%) in optB88-vdW and 0.16 (18%) in RPBE. On average rev-vdW-DF2 put the 7 from the gas 0.56 eV (77%) too low, the 5 splittings on the surface 0.29 eV (31%) too low and the 3 recombinations 0.28 eV (22%) too high. In rev-vdW-DF2, 29 differences between them of over 0.2 eV (0.87 on average) were 58% off, and 86% had the right sign. So rev-vdW-DF2 missed our pass mark (0.2 eV and 25%, with differences under 50% off and 85% right in sign). RPBE met it. Trends between faces are barely tested. No measured case had a halogen, a precursor or a large ligand, or was on Mo or a silicide.", "A random 162 steps were searched again on PET-MAD alone, about three times as hard and from another seed. In rev-vdW-DF2 its top was over 0.1 eV lower (about 14% of a typical barrier) in 24, and that much higher in 11. Only 10 of the lower ones were converged saddles that lead to the products, and those were at most 0.5 eV lower.", "As a test of the program alone, VASP made r²SCAN+rVV10 single points on the same structures for 1099 steps of smaller fragments without spin. Its barriers differed from our DFT code's by a mean 0.004 eV (0.6% of their mean size), and by at most 0.03."], "outcome": "The top is a saddle that was converged on DFT's forces, with a negative curvature along its mode. DFT relaxations from its two sides gave the structures before and after it. Those could stop at 0.05 eV/Å, so either may be a shelf and no true minimum.", "top_above_the_reactants_eV": {"rev-vdW-DF2": 0.31, "r²SCAN+rVV10": 0.32, "optB88-vdW": 0.29, "RPBE": 0.24, "range": "0.08 eV, 28% of their mean size (0.03 eV without RPBE)"}, "reaction_energy_eV": {"rev-vdW-DF2": -3.31, "r²SCAN+rVV10": -3.5, "optB88-vdW": -3.43, "RPBE": -3.14, "range": "0.36 eV, 11% of their mean size (0.19 eV without RPBE)", "signs": "agree"}, "rates": {"about": "By transition-state theory, at kT/h over the highest in free energy of the top and the two sides, with no tunnelling, diffusion or count of equivalent paths. Where two fragments meet, a constant is per site, and is to be multiplied by both coverages. The adsorbate's atoms vibrate harmonically on a rigid slab, with imaginary modes and those under 50 cm⁻¹ raised to that, which understates the entropy of what is loosely bound.", "°C": [200, 300, 400], "forward": {"rev-vdW-DF2_zero_point_change_to_the_top_eV": -0.04, "rev-vdW-DF2_prefactor_over_the_top_at_300_°C_per_s": "9.8e+12", "log10_rate_constant_per_s": {"rev-vdW-DF2": [10.1, 10.7, 11.0], "r²SCAN+rVV10": [10.0, 10.5, 10.9], "optB88-vdW": [10.3, 10.8, 11.2], "RPBE": [10.9, 11.3, 11.6], "range": [0.9, 0.8, 0.7], "range_without_RPBE": [0.3, 0.3, 0.3]}}, "backward": {"rev-vdW-DF2_zero_point_change_to_the_top_eV": -0.04, "rev-vdW-DF2_prefactor_over_the_top_at_300_°C_per_s": "1.6e+13", "log10_rate_constant_per_s": {"rev-vdW-DF2": [-25.0, -18.3, -13.5], "r²SCAN+rVV10": [-27.2, -20.1, -15.1], "optB88-vdW": [-26.1, -19.2, -14.4], "RPBE": [-22.4, -16.1, -11.7], "range": [4.8, 4.0, 3.4], "range_without_RPBE": [2.2, 1.8, 1.6]}}}, "in_rev-vdW-DF2": {"apart": {"NO*": "N to 1 Si and 2 Ta; O to 1 Ta", "N*": "N to 1 Si and 2 Ta", "O*": "O to 1 Si and 2 Ta"}, "along_the_path": {"before": {"eV_against_the_top_on_the_structures_mesh": -0.16, "parting_N1–O2_Å": 1.44, "bonded": "N to 1 Si and 2 Ta; O to 1 Si"}, "top": {"eV_against_the_top_on_the_structures_mesh": 0.0, "parting_N1–O2_Å": 1.7, "bonded": "N to 1 Si and 2 Ta; O to 1 Si"}, "after": {"eV_against_the_top_on_the_structures_mesh": -3.19, "parting_N1–O2_Å": 2.84, "bonded": "N to 1 Si and 2 Ta; O to 2 Si"}}, "at_the_top": {"bonds_to_the_slab_Å": {"N1–Si(s)": [1.89], "N1–Ta(s)": [2.03, 2.08], "O2–Si(s)": [1.67]}, "own_bonds_Å": {"N1–O2": 1.7}, "bader_charge_e": -2.13, "bader_charges_e": {"N1": -1.18, "O2": -0.95}, "work_function_eV": {"clean": 4.94, "with_it": 5.12}, "d_band_centre_of_the_bonded_atoms_when_clean_eV": 0.59, "largest_move_of_a_slab_atom_Å": 0.83, "wavenumbers_cm-1": "359i 159 267 353 579 678", "structure_Å": "N1 0.00 0.00 -0.23; O2 -0.60 -0.56 1.26; Ta(s) -1.18 1.10 -1.55; Ta(s) 1.80 -0.02 -1.17; Si(s) -1.29 -1.37 -0.03"}}, "notes_on_the_results": {"doubts": ["NO* moves an atom of the slab by 0.94 Å, so it doesn't simply lie on the face as that was cut.", "N* moves an atom of the slab by 0.77 Å, so it doesn't simply lie on the face as that was cut.", "O* moves an atom of the slab by 0.77 Å, so it doesn't simply lie on the face as that was cut.", "The top moves an atom of the slab by 0.83 Å, so it doesn't simply lie on the face as that was cut."]}, "run_times": ["a search for a fragment's poses with the learned potential PET-MAD (89 atoms): 190 s on 16 vCPUs (AMD EPYC).", "a search for a step's saddles with the learned potential PET-MAD (89 atoms): 875 s on 16 vCPUs (Intel Xeon).", "rev-vdW-DF2 search for a saddle and its ends in our DFT code, with the learned potential PET-MAD choosing the steps, 2 runs (89 atoms): 549 to 790 s each on 16 vCPUs (AMD EPYC).", "rev-vdW-DF2 relaxation of a slab in our DFT code (87 atoms): 36 s on 16 vCPUs (AMD EPYC).", "rev-vdW-DF2 single point on a slab in our DFT code, with a search for lower electronic states, 3 runs (87 to 89 atoms): 24 to 561 s each on 16 vCPUs (AMD EPYC, Intel Xeon).", "r²SCAN+rVV10 single point on a slab in our DFT code, with a search for lower electronic states, 2 runs (87 to 89 atoms): 109 to 380 s each on 16 vCPUs (AMD EPYC).", "optB88-vdW single point on a slab in our DFT code, with a search for lower electronic states, 2 runs (87 to 89 atoms): 45 to 56 s each on 16 vCPUs (AMD EPYC).", "RPBE single point on a slab in our DFT code, with a search for lower electronic states, 2 runs (87 to 89 atoms): 39 to 46 s each on 16 vCPUs (AMD EPYC).", "searches for saddles and their ends with a learned potential, and not DFT (89 atoms): 6 s on one shared H100.", "rev-vdW-DF2 force constants of an adsorbate by finite differences in our DFT code (89 atoms): 226 s on 16 vCPUs (AMD EPYC)."]}